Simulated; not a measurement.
{"series": "Wet etching by peracetic acid, as an oxidant, with 3 further water molecules: Si–GeH₃, with H or OH on the centre", "what_changes": "the number of OH groups on the centre", "about": "These values are gathered from the members' own records, and the series may have further members that aren't given here. A pair of members is compared in the methods that have both. The methods disagree on it if two put it in opposite orders, each by more than any stated margin, and it's otherwise too close to tell if one is within that margin. Signs are counted likewise. A percentage is null where the mean size is within the margin. Agreement between methods doesn't show that they're right.", "quantities": [{"quantity": "the free-energy barrier at 25 °C, in kJ/mol, as the largest rise from the separate reactants, their complex or an intermediate", "methods_and_checks": ["Each cluster is a free molecule, whose name gives the bond that breaks after a dash, or as atoms 1 and 2 of its SMILES, and one step's rate isn't a film's etch rate. The functionals' values are def2-TZVPD single points by PySCF 2.15.1, in SMD water unless another continuum is named, on B3LYP-D4's structures, which a learned potential proposed, and with B3LYP-D4's vibrations. Any CCSD(T) is Psi4 1.11's DLPNO, with MP2's correction to the basis limit and ωB97M-V's solvation. The separate reactants are the cluster alone, and the etchant with its waters, each at 1 mol/L but for water, which is pure. Every method's barrier is along the path whose top is the lowest found by ωB97M-V, though it may start from a minimum beside that path, and every method's highest free energy is on that same path, which needn't be the lowest by the other methods. These calculations missed their check against measurements. ωB97M-V's barriers are 13 kJ/mol (17%) off on average for molecules in water, and order 49 of 53 clearly different pairs rightly, but its differences are about as far off as the measured ones are large. Against films' etch rates it's 27 kJ/mol (30%) off for Si, Ge and their compounds, and 44 (54%) too low for metals' oxides. It orders only 24 of 35 clear pairs of films rightly, and wrongly makes nitride faster than silica in dilute HF, and Ge slower than Si in H₂O₂.", "In our oxidations by peroxides, ωB97M-V is on average 14 kJ/mol (about 12% of the barrier) above CCSD(T) at 100 highest saddles whose O–O is over 1.7 Å, by up to 49, but on average level with it at 292 shorter ones. So a barrier with a long O–O is probably too high, and its choice between two mechanisms with unlike O–O lengths is unreliable.", "The products' complex is the lowest oxidised form that was found, which may lie further steps beyond the last saddle."], "members": [{"member": "SiH₃–GeH₃", "note": "Oxidation in one step.", "ωB97M-V": 114.9, "PBE0-D3(BJ)": 100.8, "r²SCAN-D4": 73.4, "LC-ωPBE-D3(BJ)": 133.1, "ωB97M-V in C-PCM": 129.5}, {"member": "SiH₂(OH)–GeH₃", "note": "Oxidation in several steps.", "ωB97M-V": 81.2, "PBE0-D3(BJ)": 69.8, "r²SCAN-D4": 57.3, "LC-ωPBE-D3(BJ)": 102.1, "ωB97M-V in C-PCM": 85.6}, {"member": "Si(OH)₃–GeH₃", "note": "Oxidation in several steps.", "ωB97M-V": 81.2, "PBE0-D3(BJ)": 82.2, "LC-ωPBE-D3(BJ)": 91.7, "ωB97M-V in C-PCM": 102.0}]}, {"quantity": "the path's highest free energy above the separate reactants at 25 °C, in kJ/mol", "methods_and_checks": ["Each cluster is a free molecule, whose name gives the bond that breaks after a dash, or as atoms 1 and 2 of its SMILES, and one step's rate isn't a film's etch rate. The functionals' values are def2-TZVPD single points by PySCF 2.15.1, in SMD water unless another continuum is named, on B3LYP-D4's structures, which a learned potential proposed, and with B3LYP-D4's vibrations. Any CCSD(T) is Psi4 1.11's DLPNO, with MP2's correction to the basis limit and ωB97M-V's solvation. The separate reactants are the cluster alone, and the etchant with its waters, each at 1 mol/L but for water, which is pure. Every method's barrier is along the path whose top is the lowest found by ωB97M-V, though it may start from a minimum beside that path, and every method's highest free energy is on that same path, which needn't be the lowest by the other methods. These calculations missed their check against measurements. ωB97M-V's barriers are 13 kJ/mol (17%) off on average for molecules in water, and order 49 of 53 clearly different pairs rightly, but its differences are about as far off as the measured ones are large. Against films' etch rates it's 27 kJ/mol (30%) off for Si, Ge and their compounds, and 44 (54%) too low for metals' oxides. It orders only 24 of 35 clear pairs of films rightly, and wrongly makes nitride faster than silica in dilute HF, and Ge slower than Si in H₂O₂.", "In our oxidations by peroxides, ωB97M-V is on average 14 kJ/mol (about 12% of the barrier) above CCSD(T) at 100 highest saddles whose O–O is over 1.7 Å, by up to 49, but on average level with it at 292 shorter ones. So a barrier with a long O–O is probably too high, and its choice between two mechanisms with unlike O–O lengths is unreliable.", "The products' complex is the lowest oxidised form that was found, which may lie further steps beyond the last saddle."], "members": [{"member": "SiH₃–GeH₃", "ωB97M-V": 114.9, "PBE0-D3(BJ)": 100.8, "r²SCAN-D4": 73.4, "LC-ωPBE-D3(BJ)": 133.1, "ωB97M-V in C-PCM": 129.5}, {"member": "SiH₂(OH)–GeH₃", "ωB97M-V": 81.2, "PBE0-D3(BJ)": 69.8, "r²SCAN-D4": 57.3, "LC-ωPBE-D3(BJ)": 102.1, "ωB97M-V in C-PCM": 85.6}, {"member": "Si(OH)₃–GeH₃", "ωB97M-V": 81.2, "PBE0-D3(BJ)": 82.2, "LC-ωPBE-D3(BJ)": 91.7, "ωB97M-V in C-PCM": 102.0}]}, {"quantity": "the free energy of the whole reaction with the neutral reagent, between separate molecules with no explicit water at 25 °C, in kJ/mol", "methods_and_checks": ["Each cluster is a free molecule, whose name gives the bond that breaks after a dash, or as atoms 1 and 2 of its SMILES, and one step's rate isn't a film's etch rate. The functionals' values are def2-TZVPD single points by PySCF 2.15.1, in SMD water unless another continuum is named, on B3LYP-D4's structures, which a learned potential proposed, and with B3LYP-D4's vibrations. Any CCSD(T) is Psi4 1.11's DLPNO, with MP2's correction to the basis limit and ωB97M-V's solvation. The separate reactants are the cluster alone, and the etchant with its waters, each at 1 mol/L but for water, which is pure.", "Against eight measured equilibria, ωB97M-V's net reactions are 28 kJ/mol (109%) too favourable for the four in which HF replaces a borate's OH, and 6 (47%) off on average for the rest."], "members": [{"member": "SiH₃–GeH₃", "ωB97M-V": -430.6, "PBE0-D3(BJ)": -406.8, "r²SCAN-D4": -410.4, "LC-ωPBE-D3(BJ)": -424.8, "CCSD(T)": -434.7, "ωB97M-V in C-PCM": -425.8}, {"member": "SiH₂(OH)–GeH₃", "ωB97M-V": -464.9, "PBE0-D3(BJ)": -440.8, "r²SCAN-D4": -445.0, "LC-ωPBE-D3(BJ)": -458.6, "CCSD(T)": -468.9, "ωB97M-V in C-PCM": -460.0}, {"member": "Si(OH)₃–GeH₃", "ωB97M-V": -473.2, "PBE0-D3(BJ)": -449.8, "r²SCAN-D4": -454.2, "LC-ωPBE-D3(BJ)": -467.8, "CCSD(T)": -477.8, "ωB97M-V in C-PCM": -468.5}], "agreement": {"margin": 4.0, "all methods": {"on_each_member's_sign": {"agree": 3, "disagree": 0}, "on_each_pair's_order": {"agree": 3, "disagree": 0}}, "PBE0-D3(BJ) against ωB97M-V": {"on_each_member's_sign": {"agree": 3, "disagree": 0}, "on_each_pair's_order": {"agree": 3, "disagree": 0}, "mean_difference": 23.8, "mean_absolute_difference_as_percent_of_the_mean_size": 5.2, "mean_absolute_difference_in_changes_between_members_as_percent_of_their_mean_size": 1.6}, "r²SCAN-D4 against ωB97M-V": {"on_each_member's_sign": {"agree": 3, "disagree": 0}, "on_each_pair's_order": {"agree": 3, "disagree": 0}, "mean_difference": 19.7, "mean_absolute_difference_as_percent_of_the_mean_size": 4.3, "mean_absolute_difference_in_changes_between_members_as_percent_of_their_mean_size": 2.8}, "LC-ωPBE-D3(BJ) against ωB97M-V": {"on_each_member's_sign": {"agree": 3, "disagree": 0}, "on_each_pair's_order": {"agree": 3, "disagree": 0}, "mean_difference": 5.83, "mean_absolute_difference_as_percent_of_the_mean_size": 1.3, "mean_absolute_difference_in_changes_between_members_as_percent_of_their_mean_size": 2.1}, "CCSD(T) against ωB97M-V": {"on_each_member's_sign": {"agree": 3, "disagree": 0}, "on_each_pair's_order": {"agree": 3, "disagree": 0}, "mean_difference": -4.23, "mean_absolute_difference_as_percent_of_the_mean_size": 0.9, "mean_absolute_difference_in_changes_between_members_as_percent_of_their_mean_size": 1.4}, "ωB97M-V in C-PCM against ωB97M-V": {"on_each_member's_sign": {"agree": 3, "disagree": 0}, "on_each_pair's_order": {"agree": 3, "disagree": 0}, "mean_difference": 4.8, "mean_absolute_difference_as_percent_of_the_mean_size": 1.1, "mean_absolute_difference_in_changes_between_members_as_percent_of_their_mean_size": 0.5}}}]}